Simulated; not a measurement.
{"formula": "Ba2PtHfO6", "space_group": "Fm-3m", "property": "surface energy and band edges", "of": {"face": "(1 1 1)", "termination": "half a plane of Pt, with BaO3 at 1.17 Å beneath it as cut"}, "method": {"name": "r²SCAN on a slab, with HSE06 for the band edges that are marked so", "program": "dft", "known_error": "In our tests on ten faces, ionisation energies were on average 0.4 eV off in HSE06 and 0.8 in r²SCAN, and up to 1.1 and 1.7 too low (MgO), and seven faces' affinities 0.3 and 0.4 eV off on average, and up to 0.9 and 1.2; the surface energy is untested."}, "notes": ["The band edges are the crystal's own, and leave out the face's states in the gap.", "The cut leaves half of one plane on each side, and a face that ends in a whole plane can have very different values.", "The cut breaks 20.7 Ba–O (2.89 Å) and 10.3 Pt–O (2.03 Å) bonds per nm², for the two new faces together.", "The slab is bare and stoichiometric. A learned potential (PET-OMat) chose its cut and starting positions, from which r²SCAN relaxed it, with its middle held. A reconstruction may have been missed.", "The remaining notes are on the crystal's structure and ground state.", "In our tests on compounds of Rh, Ir, Pd, Pt or Au with oxygen or a halogen, the gap in r²SCAN was typically 30 to 50% narrower than HSE06's, which may itself be too wide.", "With spin–orbit coupling a gap in r²SCAN is usually too narrow, so it needn't be nearer the real one than the gap without."], "values": {"surface_energy_J_per_m2": 1.83, "ionisation_energy_eV": 4.41, "electron_affinity_eV": 2.3, "ionisation_energy_hse06_eV": 5.21, "electron_affinity_hse06_eV": 1.75, "gap_at_face_eV": 0.63, "empty_surface_states_below_conduction_bottom_eV": 1.48, "tensile_surface_stress_averaged_over_directions_N_per_m": -1.7, "outer_atoms_move_out_from_slab_middle_A": {"Pt": -0.66}}, "structure": {"cell": {"a": 8.187}, "sites": [["Ba", "8c", 0.25, 0.25, 0.25], ["Pt", "4a", 0, 0, 0], ["Hf", "4b", 0.5, 0.5, 0.5], ["O", "24e", 0.2474, 0, 0]], "relaxed_in": "r²SCAN", "starting_structure": "a calculated one from the Alexandria database", "slab": {"atoms": 100, "thickness_A": 23.6, "surface_cell": {"a": 5.79, "b": 10.03, "gamma": 90.0}}}, "ground_state": {"method": "r²SCAN", "program": "dft", "energy_above_hull_meV_per_atom": 0, "magnetic_order": "none"}, "notes_on_the_results": {"notes": ["The values leave out spin–orbit coupling, which takes the crystal's gap from 2.11 to 2.01 eV, and can move both band edges."]}, "run_times": {"this_property": ["The learned potential PET-OMat, first guess at the structure, which DFT may not use (10 atoms): 7 s on 4 vCPUs (Intel Xeon).", "The learned potential PET-OMat, screening and relaxations of candidate slabs, 3 runs (at most 128 atoms): from 75 s (1 face) to 5.3 min (8 faces) on 16 vCPUs (AMD EPYC), summing to 8.4 min.", "r²SCAN single point, 9 runs: from 13 s (10 atoms, 96 k-points) to 1.7 min (10 atoms, 1,600 k-points) on 4 vCPUs (Intel Xeon), summing to 6.4 min.", "r²SCAN single point, 7 runs (cell with vacuum): from 19 s (50 atoms, 25 k-points) to 74 s (100 atoms, 15 k-points) on 16 vCPUs (Intel Xeon), summing to 4.3 min.", "r²SCAN relaxation in a fixed cell, 6 runs (cell with vacuum): from 12 s (30 atoms, 9 k-points, 6 steps) to 94 s (100 atoms, 12 k-points, 8 steps) on 16 vCPUs (Intel Xeon), summing to 4.4 min.", "r²SCAN single point with band energies, 3 runs (cell with vacuum): from 47 s (50 atoms, 25 k-points, bands at 17 k-points) to 3.0 min (100 atoms, 15 k-points, bands at 18 k-points) on 16 vCPUs (Intel Xeon), summing to 5.5 min.", "r²SCAN single point with band energies (10 atoms, 4×4×4 k-mesh, bands at 1 k-point): 7 s on 4 vCPUs (Intel Xeon).", "HSE06 single point (10 atoms, 4×4×4 k-mesh): 16 s on 16 vCPUs (AMD EPYC).", "HSE06 single point, 3 runs (cell with vacuum): from 56 s (40 atoms, 6 k-points) to 2.0 min (60 atoms, 6 k-points) on 16 vCPUs (Intel Xeon), summing to 4.2 min.", "Together these used 7.6 vCPU-hours.", "These runs were for 3 cuts of its faces together."]}}